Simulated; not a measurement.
{"material": "amorphous Al₅₉Sc₄₁ oxynitride with 8% N", "family": "amorphous high-κ oxides", "design": {"base": "Al", "second": "Sc", "second_percent": 41, "third": null, "third_percent": 0, "fourth": null, "fourth_percent": 0, "nitrogen": 8}, "nominal_atomic_percent": {"Al": 24.16, "N": 4.72, "O": 54.33, "Sc": 16.79}, "method": "One cell of this glass, which learned potentials quenched from the melt and DFT then relaxed. One cell's values scatter about the glass's. Springs kept the hot anions from pairing. So fast a quench leaves more disorder than a real glass has, and the composition may really crystallise or unmix. VASP then calculated the cells in r²SCAN+rVV10 at one k-point, without spin. A cell counts as relaxed if no force is over 0.15 eV/Å. A learned potential proposes how the ions follow a strain or a field, and directions in which it slides are pinned. That can leave one cell's modulus a fifth too high. The moduli are Voigt's averages, an upper bound. Neighbours are counted within 1.32 times the cation's usual distance to its three nearest anions, and their means are over the cations. The mean bond length averages each kind of bond's median. The formation energy is from the elements' crystals and molecules, whose runs had their own cutoff and k-meshes, with no correction. The electrons' responses are plain r²SCAN's. The spectrum is of independent electrons on a finer mesh, with the empty bands raised by HSE06's shift. Tauc's line is fitted where α is 30,000 to 200,000 per cm, and no gap is given where it ends well below the cells' lowest transitions. The index is at 633 nm, from ε∞ in a finite field, with that spectrum's dispersion.", "check_against_measurements": {"summary": "Against measurements on dense films and bulk glasses of oxides and oxynitrides, this method's mean error, and its root-mean-square error in a change, were: density 1% low and 5% (45 cases); Young's modulus 18% low and 21% (29 cases); index 1% high and 3% (34 cases); dielectric constant κ 3% low and 37% (76 cases); Tauc gap 13% low and 23% (31 cases, and 1 with no value). Over amorphous materials of all sorts, they were 1% high and 2% for 50 bond lengths, and 1% high and 13% for 53 coordination numbers. No formation energy or thermal conductivity was compared.", "properties": {"density": {"bar": "met", "least_change_taken_as_resolved": "12%"}, "Young's modulus": {"bar": "missed, with an error in a change of 21% (23% among films), against a bar of 11% and 64% for predicting no change", "least_change_taken_as_resolved": "26%"}, "refractive index": {"bar": "missed, with an error in a change of 4.1% among films, against a bar of 3.5% and 19% for predicting no change", "least_change_taken_as_resolved": "7%"}, "dielectric constant κ": {"bar": "missed, with an error in a change of 37% (45% among films), against a bar of 15% and 90% for predicting no change", "least_change_taken_as_resolved": "57%"}, "Tauc gap": {"bar": "missed, with an error in a change of 23%, against a bar of 9% and 39% for predicting no change", "least_change_taken_as_resolved": "26%"}, "mean bond length": {"bar": "missed, with an error in a change of 2.7% among films, against a bar of 2% and 22% for predicting no change", "least_change_taken_as_resolved": "4%"}, "mean coordination number": {"bar": "missed, with an error in a change of 13% (15% among films), against a bar of 10% and 69% for predicting no change", "least_change_taken_as_resolved": "17%"}}}, "atoms_in_the_cell": {"Al": 24, "N": 5, "O": 54, "Sc": 17}, "density_g_per_cm3": 3.518, "youngs_modulus_gpa": 163.662, "mean_coordination": 5.146, "mean_bond_length_angstrom": 1.982, "formation_energy_ev_per_atom": -3.283, "static_dielectric_constant": 16.232, "refractive_index": 1.93, "tauc_gap_ev": 5.071, "bulk_modulus_gpa": 142.314, "shear_modulus_gpa": 62.546, "electronic_dielectric_constant": 3.623, "hse06_gap_between_levels_at_gamma_ev": 4.841, "failures": [], "structure_from_the_learned_potential": {"cubic_cell_side_angstrom": 10.342, "positions_angstrom": {"Al": [[7.542, 4.824, 5.851], [3.95, 9.843, 0.497], [6.678, 4.503, 0.142], [2.579, 9.24, 5.692], [8.962, 2.589, 0.858], [5.454, 2.087, 1.978], [1.152, 9.037, 3.108], [7.315, 7.117, 10.218], [7.897, 0.471, 6.806], [0.225, 8.018, 0.062], [8.978, 5.292, 8.819], [7.18, 8.111, 2.489], [9.839, 3.266, 7.201], [1.653, 1.448, 1.054], [8.95, 8.47, 8.191], [3.026, 6.78, 0.573], [4.667, 0.798, 7.138], [5.361, 5.875, 2.677], [5.632, 7.068, 5.316], [0.575, 7.177, 6.663], [9.969, 0.868, 9.126], [3.992, 8.525, 3.108], [3.791, 2.91, 9.298], [8.755, 0.407, 3.613]], "N": [[10.003, 9.382, 9.354], [2.536, 8.196, 4.18], [9.01, 1.642, 7.693], [6.362, 0.582, 7.774], [0.511, 2.674, 5.83]], "O": [[9.314, 4.109, 1.979], [5.195, 0.733, 0.874], [0.122, 1.814, 0.218], [1.555, 5.568, 0.638], [6.253, 4.7, 3.615], [0.028, 6.929, 5.055], [7.336, 6.549, 5.526], [6.473, 5.998, 1.165], [5.875, 8.849, 5.61], [4.579, 1.595, 5.566], [3.625, 8.334, 1.388], [5.608, 7.612, 3.219], [9.604, 6.856, 7.815], [8.378, 4.31, 7.344], [8.692, 4.089, 4.728], [4.795, 9.213, 9.45], [4.408, 5.953, 4.574], [0.239, 4.369, 8.449], [10.121, 9.716, 4.099], [7.295, 8.329, 8.775], [3.719, 9.565, 7.026], [1.092, 0.926, 7.972], [8.805, 9.284, 6.629], [4.405, 10.222, 3.369], [3.791, 5.755, 1.928], [3.179, 4.039, 8.037], [2.114, 0.598, 5.372], [2.429, 0.175, 10.331], [1.882, 0.162, 2.418], [3.866, 6.04, 9.522], [2.926, 3.752, 5.056], [1.457, 2.539, 2.616], [5.014, 6.847, 6.99], [4.068, 2.867, 2.745], [1.178, 5.157, 3.33], [5.966, 4.14, 6.405], [1.193, 8.844, 6.754], [8.951, 1.75, 2.555], [8.499, 7.073, 2.953], [6.306, 1.956, 3.526], [3.623, 1.599, 8.199], [5.503, 3.534, 9.385], [1.964, 6.16, 6.804], [7.961, 1.333, 10.155], [7.499, 9.543, 3.42], [6.644, 3.216, 1.35], [2.791, 2.8, 0.367], [1.81, 7.669, 9.613], [7.103, 8.588, 0.861], [6.986, 5.746, 9.085], [8.333, 3.857, 9.91], [9.187, 6.663, 0.009], [8.099, 0.978, 5.159], [0.532, 8.0, 1.803]], "Sc": [[5.024, 5.23, 8.073], [5.505, 8.592, 7.68], [2.426, 2.589, 6.604], [1.933, 5.487, 8.774], [0.19, 0.589, 6.146], [10.064, 6.002, 2.045], [2.5, 4.176, 1.881], [2.417, 5.939, 4.804], [7.684, 3.425, 3.155], [0.183, 3.472, 3.94], [4.906, 3.613, 4.732], [7.322, 2.53, 8.54], [2.919, 1.387, 3.684], [5.985, 0.256, 4.527], [8.754, 7.886, 4.804], [2.038, 9.596, 8.595], [6.661, 10.146, 9.964]]}}, "structure_relaxed_by_dft": {"cubic_cell_side_angstrom": 10.345, "positions_angstrom": {"Al": [[7.537, 4.818, 5.849], [3.922, 9.853, 0.502], [6.679, 4.514, 0.134], [2.585, 9.25, 5.674], [8.966, 2.58, 0.854], [5.446, 2.093, 1.98], [1.156, 9.042, 3.096], [7.329, 7.126, 10.228], [7.915, 0.473, 6.818], [0.248, 8.04, 0.052], [8.975, 5.298, 8.817], [7.183, 8.105, 2.5], [9.826, 3.266, 7.198], [1.647, 1.452, 1.052], [8.952, 8.476, 8.202], [3.038, 6.788, 0.567], [4.682, 0.82, 7.132], [5.384, 5.863, 2.65], [5.624, 7.06, 5.318], [0.585, 7.184, 6.685], [10.059, 0.861, 9.093], [4.003, 8.514, 3.11], [3.8, 2.903, 9.306], [8.755, 0.402, 3.608]], "N": [[10.005, 9.397, 9.356], [2.533, 8.198, 4.168], [9.027, 1.634, 7.725], [6.373, 0.581, 7.767], [0.493, 2.662, 5.823]], "O": [[9.309, 4.104, 1.975], [5.165, 0.737, 0.883], [0.116, 1.812, 0.201], [1.561, 5.577, 0.639], [6.241, 4.705, 3.639], [0.036, 6.921, 5.074], [7.333, 6.544, 5.522], [6.495, 6.005, 1.169], [5.883, 8.842, 5.602], [4.58, 1.618, 5.56], [3.635, 8.334, 1.387], [5.612, 7.587, 3.232], [9.609, 6.861, 7.825], [8.369, 4.307, 7.346], [8.677, 4.079, 4.725], [4.746, 9.24, 9.429], [4.375, 5.942, 4.619], [0.23, 4.368, 8.446], [10.129, 9.712, 4.092], [7.295, 8.339, 8.79], [3.738, 9.589, 6.992], [1.141, 0.921, 7.933], [8.815, 9.281, 6.634], [4.41, 10.21, 3.39], [3.801, 5.756, 1.929], [3.176, 4.025, 8.043], [2.106, 0.599, 5.353], [2.402, 0.18, 10.323], [1.894, 0.162, 2.407], [3.876, 6.024, 9.533], [2.878, 3.75, 5.063], [1.455, 2.537, 2.609], [5.032, 6.859, 7.004], [4.074, 2.877, 2.776], [1.164, 5.151, 3.318], [5.962, 4.148, 6.413], [1.214, 8.844, 6.753], [8.962, 1.748, 2.552], [8.517, 7.076, 2.954], [6.343, 1.916, 3.492], [3.637, 1.58, 8.221], [5.507, 3.535, 9.376], [1.973, 6.163, 6.826], [7.875, 1.369, 10.207], [7.506, 9.528, 3.44], [6.593, 3.262, 1.362], [2.799, 2.8, 0.375], [1.836, 7.68, 9.61], [7.079, 8.592, 0.871], [6.993, 5.755, 9.089], [8.334, 3.862, 9.92], [9.196, 6.675, 0.005], [8.14, 0.971, 5.171], [0.545, 8.006, 1.794]], "Sc": [[5.025, 5.232, 8.07], [5.524, 8.607, 7.674], [2.399, 2.569, 6.622], [1.933, 5.471, 8.787], [0.178, 0.562, 6.123], [10.066, 6.003, 2.027], [2.5, 4.183, 1.89], [2.374, 5.942, 4.815], [7.675, 3.434, 3.14], [0.171, 3.46, 3.925], [4.861, 3.66, 4.753], [7.323, 2.525, 8.566], [2.925, 1.39, 3.685], [5.991, 0.261, 4.538], [8.757, 7.881, 4.817], [2.132, 9.604, 8.565], [6.642, 10.161, 9.986]]}}, "run_times": ["melt and quench on the learned potential PET-MAD-S 1.6 (with VASP's single points, to correct its pressure), 6 runs (98 to 100 atoms): 3,617 to 15,554 s each on 4 vCPUs (AMD EPYC, Intel Xeon).", "r²SCAN+rVV10 relaxation in VASP, 6 runs (98 to 100 atoms): 293 to 746 s each on 16 vCPUs (AMD EPYC, Intel Xeon).", "r²SCAN response to a field in VASP, 4 runs (98 to 100 atoms): 1,163 to 2,243 s each on 16 vCPUs (AMD EPYC, Intel Xeon).", "r²SCAN+rVV10 force constants in VASP, 4 runs (98 to 100 atoms): 556 to 1,185 s each on 16 vCPUs (AMD EPYC, Intel Xeon).", "r²SCAN+rVV10 elastic constants in VASP, 6 runs (98 to 100 atoms): 806 to 2,396 s each on 16 vCPUs (AMD EPYC, Intel Xeon).", "HSE06 levels in VASP, 4 runs (98 to 100 atoms): 118 to 277 s each on 16 vCPUs (AMD EPYC, Intel Xeon).", "r²SCAN optical spectrum in VASP, 4 runs (98 to 100 atoms): 674 to 875 s each on 16 vCPUs (AMD EPYC, Intel Xeon)."]}